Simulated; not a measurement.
{"what": "The least recoil energy that knocks CH off a surface, as in sputtering and in the ion step of plasma atomic layer etching", "surface": "4H-SiC(000-1), with one H on each top C atom", "kick": "It's given to the group CH, led by its C, along the outward normal. All its atoms get the same velocity, whereas a real collision usually hits one. Of a recoil of the C alone, only 92% would be the motion of the group as a whole, so its threshold could be quite different.", "series": "Other records change the material, its ending, the modifier, its coverage, the kicked atoms or the angle.", "method": "Born–Oppenheimer molecular dynamics in plane-wave PAW DFT, with r²SCAN in VASP, a cutoff of 400 eV and no dipole correction. It has a shifted 2×2 mesh, Gaussian smearing of 0.08 eV, whose free energy it follows, and the PAW files C, H and Si.", "search": "The kicked atoms are given one common velocity, and the rest start still, at 0 K. Velocity Verlet moves them on VASP's forces, with no thermostat and a time step that keeps each move under about 0.1 Å. As bonds stretch, the electrons are solved again from spin-polarised starts, and a lower state is taken. A trial near the threshold then goes back to about where that state became the lower. The energy that it still gains is added to the outward motion of the kicked atoms and their ligands. A trial ends once the leading atom has turned back, or has come clear, with whatever it carries, by 2.5 Å more than the covalent radii's sum and at least 4 Å, or by 0.8 Å less once it's over the whole slab and pulled by under 0.2 eV/Å. One that does neither in 1.6 ps or 700 steps, or that nears the slab's next image, counts as not leaving. One that is clear counts as leaving if it has energy to spare. That is its kinetic energy along the normal, less the binding that remains and the numerical drift of the total energy, of which a hot molecule, or one with atoms that weren't kicked, is charged only its rise's share. The binding comes from the slab and the fragment calculated apart, each neutral and as it stands. Kicks are tried until one that takes it off and one that doesn't lie within 6%. That assumes that a stronger kick never does less, which can fail where the atom runs into others or can take them with it. Where that seemed likely, a weaker kick was tried too.", "limits": "This is one site and one direction, and counts only the first flight. What leaves is taken to be neutral, and the electrons stay in their lowest state that was found. Their total spin is free to change, which a real flight may be too quick for, and would then cost more. There are no vibrations, which would spread the threshold, and no spin–orbit coupling, which would lower it for a heavy open-shell atom. It isn't the ion energy at which sputtering begins, since an ion passes on only part of its energy, and that has to be turned outwards.", "check_against_measurements": "Three thresholds in r²SCAN were checked against electron-beam damage. A threshold's largest part is the energy to free an atom, which was checked by 24 elements' cohesive energies, without zero-point or spin–orbit terms. In r²SCAN those are a mean of 0.36 eV (6%) off, and the differences between elements 0.51 eV (25%), of which 94% have the right sign. The three thresholds meet the marks that were set beforehand, and those differences miss theirs, of 20%. Neither check has a surface of this sort, so it's unchecked.", "slab": "C₄₈H₂₄Si₄₈, over 98 Å². The slab was cut from the bulk crystal, with 4 bilayers and an H-capped back. The lowest bilayer and its H are held. It ends on a hexagonally stacked bilayer, which is one of this polytype's two sorts of terrace. Its lattice is r²SCAN+rVV10's, from our DFT code. Its free atoms were relaxed in r²SCAN in VASP, to a largest force of 0.03 eV/Å.", "threshold_in_r²SCAN": {"eV": 11.8, "between_eV": [11.25, 11.87], "found": "where the spare energy vanishes, by interpolation", "the_C_leaves_just_above_it_as": "CH", "ratio_to_the_frozen_removal_energy": 1.12}, "the_kicked_atoms": {"about": "In r²SCAN, before the kick. Bonds are judged by distance, up to 1.25 times the covalent radii's sum, but none is counted between a compound's cations, and only one for an H on a non-metal. Bader's charges scatter by about 0.1 e between like atoms, and divide a bond between the host's own atoms unreliably.", "kicked_mass_Da": 13.0, "depth_of_the_C_under_the_highest_atom_Å": 1.1, "bonds_to_the_rest_Å": {"C–Si": [1.87, 1.87, 1.87]}, "bonds_within_the_group_Å": {"C–H": [1.1]}, "Bader_charges_e": {"the_kicked_C": -2.09, "the_whole_group": -2.06, "mean_of_the_atoms_that_hold_it": {"Si": 2.74}}, "the_slab's_gap_on_these_k_points_eV": 3.26}, "frozen_removal_energy": {"about": "The energy to take the kicked atoms far away with every atom frozen, theirs and the slab's, as single points on the r²SCAN structure. The slab and the free atoms are each neutral, and each the lowest that a few starting spins led to. The other methods start from r²SCAN's electronic states, and only rVV10 has long-range dispersion. Nothing relaxes, so it's more than a desorption energy.", "eV": {"r²SCAN": 10.53, "r²SCAN+rVV10": 10.64, "PBEsol": 10.6, "RPBE": 9.63, "HSE06": 10.57}, "the_methods": "agree that it costs energy", "spread_eV": 1.02, "spread_%_of_r²SCAN's": 9.7, "moments_in_r²SCAN_μB": {"free CH": 1, "the slab that is left": 1.0}}, "trials_in_r²SCAN": [{"kick_eV": 11.25, "outcome": "CH comes clear, but would fall back", "after_fs": 110, "steps_calculated": 86, "highest_rise_of_the_group's_centre_Å": 4.0, "kinetic_energy_along_the_normal_eV": 0.07, "binding_that_remains_eV": 0.71, "spare_eV": -0.7, "gained_by_changes_of_spin_state_eV": 0.37, "drift_of_the_total_energy_%_of_the_kick": 0.5}, {"kick_eV": 11.87, "outcome": "CH leaves", "after_fs": 64, "steps_calculated": 60, "highest_rise_of_the_group's_centre_Å": 3.86, "kinetic_energy_along_the_normal_eV": 0.9, "binding_that_remains_eV": 0.72, "spare_eV": 0.13, "gained_by_changes_of_spin_state_eV": 0.36, "drift_of_the_total_energy_%_of_the_kick": 0.4}, {"kick_eV": 15.04, "outcome": "CH leaves", "after_fs": 38, "steps_calculated": 50, "highest_rise_of_the_group's_centre_Å": 3.79, "kinetic_energy_along_the_normal_eV": 4.57, "binding_that_remains_eV": 0.82, "spare_eV": 3.85, "gained_by_changes_of_spin_state_eV": 0.02, "drift_of_the_total_energy_%_of_the_kick": -0.6}], "tests_of_the_method": {"The frozen removal energy in r²SCAN on a Γ-centred 3×3 mesh": {"eV": 10.52, "difference_eV": -0.01, "difference_%": 0.0}, "The whole search in PBEsol, on the slab relaxed in it at the same lattice": {"eV": 11.83, "difference_eV": 0.06, "difference_%": 0.5, "between_eV": [11.44, 12.07]}, "The whole search in RPBE, on the slab relaxed in it at the same lattice": {"eV": 10.86, "difference_eV": -0.91, "difference_%": -7.7, "between_eV": [10.78, 11.37]}}, "structure": {"about": "In Å, with atoms counted from 0.", "cell": [[10.652, 0.0, 0.0], [-5.326, 9.225, 0.0], [0.0, 0.0, 24.7]], "symbols": ["Si", "Si", "Si", "Si", "Si", "Si", "Si", "Si", "Si", "Si", "Si", "Si", "C", "C", "C", "C", "C", "C", "C", "C", "C", "C", "C", "C", "Si", "Si", "Si", "Si", "Si", "Si", "Si", "Si", "Si", "Si", "Si", "Si", "C", "C", "C", "C", "C", "C", "C", "C", "C", "C", "C", "C", "Si", "Si", "Si", "Si", "Si", "Si", "Si", "Si", "Si", "Si", "Si", "Si", "C", "C", "C", "C", "C", "C", "C", "C", "C", "C", "C", "C", "Si", "Si", "Si", "Si", "Si", "Si", "Si", "Si", "Si", "Si", "Si", "Si", "C", "C", "C", "C", "C", "C", "C", "C", "C", "C", "C", "C", "H", "H", "H", "H", "H", "H", "H", "H", "H", "H", "H", "H", "H", "H", "H", "H", "H", "H", "H", "H", "H", "H", "H", "H"], "positions": [[-2.663, 4.612, 3.491], [-2.663, 7.687, 3.491], [0.0, 0.0, 3.491], [0.0, 3.075, 3.491], [0.0, 6.15, 3.491], [2.663, 1.537, 3.491], [2.663, 4.612, 3.491], [2.663, 7.687, 3.491], [5.326, 0.0, 3.491], [5.326, 3.075, 3.491], [5.326, 6.15, 3.491], [7.989, 1.537, 3.491], [-1.775, 6.15, 4.114], [3.551, 0.0, 4.114], [0.888, 1.537, 4.114], [0.888, 4.612, 4.114], [0.888, 7.687, 4.114], [3.551, 3.075, 4.114], [3.551, 6.15, 4.114], [8.876, 0.0, 4.114], [6.214, 1.537, 4.114], [6.214, 4.612, 4.114], [-4.438, 7.687, 4.114], [-1.775, 3.075, 4.114], [-1.775, 6.15, 6.007], [3.551, 0.0, 6.007], [0.888, 1.537, 6.007], [0.888, 4.612, 6.007], [0.888, 7.687, 6.007], [3.551, 3.075, 6.007], [3.551, 6.15, 6.007], [8.876, 0.0, 6.007], [6.214, 1.537, 6.007], [6.214, 4.612, 6.007], [-4.438, 7.687, 6.007], [-1.775, 3.075, 6.007], [-2.663, 4.612, 6.638], [-2.663, 7.687, 6.638], [0.0, 0.0, 6.638], [0.0, 3.075, 6.638], [0.0, 6.15, 6.638], [2.663, 1.537, 6.638], [2.663, 4.612, 6.638], [2.663, 7.687, 6.638], [5.326, 0.0, 6.638], [5.326, 3.075, 6.638], [5.326, 6.15, 6.638], [7.989, 1.537, 6.638], [-2.663, 4.612, 8.525], [-2.663, 7.687, 8.525], [0.0, 0.0, 8.525], [0.0, 3.075, 8.525], [0.0, 6.15, 8.525], [2.663, 1.537, 8.525], [2.663, 4.612, 8.525], [2.663, 7.687, 8.525], [5.326, 0.0, 8.525], [5.326, 3.075, 8.525], [5.326, 6.15, 8.525], [7.989, 1.537, 8.525], [-0.888, 4.612, 9.152], [-0.888, 7.687, 9.152], [1.775, 0.0, 9.152], [1.775, 3.075, 9.152], [1.775, 6.15, 9.152], [4.438, 1.537, 9.152], [4.438, 4.612, 9.152], [4.438, 7.687, 9.152], [7.101, 0.0, 9.152], [7.101, 3.075, 9.152], [-3.551, 6.15, 9.152], [-0.888, 1.537, 9.152], [-0.888, 4.612, 11.045], [-0.888, 7.687, 11.045], [1.775, 0.0, 11.045], [1.775, 3.075, 11.045], [1.775, 6.15, 11.045], [4.438, 1.537, 11.045], [4.438, 4.612, 11.045], [4.438, 7.687, 11.045], [7.101, 0.0, 11.045], [7.101, 3.075, 11.045], [-3.551, 6.15, 11.045], [-0.888, 1.538, 11.045], [-2.663, 4.612, 11.639], [-2.663, 7.687, 11.639], [0.0, 0.0, 11.639], [0.0, 3.075, 11.639], [0.0, 6.15, 11.639], [2.663, 1.538, 11.639], [2.663, 4.612, 11.639], [2.663, 7.687, 11.639], [5.326, 0.0, 11.639], [5.326, 3.075, 11.639], [5.326, 6.15, 11.639], [7.989, 1.537, 11.639], [-2.663, 4.612, 2.0], [-2.663, 7.687, 2.0], [0.0, 0.0, 2.0], [0.0, 3.075, 2.0], [0.0, 6.15, 2.0], [2.663, 1.537, 2.0], [2.663, 4.612, 2.0], [2.663, 7.687, 2.0], [5.326, 0.0, 2.0], [5.326, 3.075, 2.0], [5.326, 6.15, 2.0], [7.989, 1.537, 2.0], [-2.663, 4.612, 12.741], [-2.663, 7.687, 12.741], [0.0, 0.0, 12.741], [0.0, 3.075, 12.741], [0.0, 6.15, 12.741], [2.663, 1.538, 12.741], [2.662, 4.613, 12.741], [2.663, 7.687, 12.741], [5.326, 0.0, 12.741], [5.325, 3.075, 12.741], [5.326, 6.15, 12.741], [7.989, 1.538, 12.741]], "held_atoms": [0, 1, 2, 3, 4, 5, 6, 7, 8, 9, 10, 11, 12, 13, 14, 15, 16, 17, 18, 19, 20, 21, 22, 23, 96, 97, 98, 99, 100, 101, 102, 103, 104, 105, 106, 107], "kicked_atoms": [84, 108], "direction_of_the_kick": [0, 0, 1], "moves_of_over_0.2_Å_by_the_end_of_the_trial_at_11.87_eV": {"C 84": [0.06, -0.11, 3.86], "H 108": [0.07, 0.08, 3.85]}}, "run_times": ["r²SCAN relaxation in VASP (120 atoms): 406 s on 32 vCPUs (AMD EPYC).", "single point in VASP (r²SCAN), 7 runs (118 to 120 atoms): 138 to 805 s each on 32 vCPUs (AMD EPYC, Intel Xeon).", "single points of a free atom or molecule in VASP, in several spin states (r²SCAN), 4 runs (2 atoms): 36 to 114 s each on 16 vCPUs (AMD EPYC, Intel Xeon).", "a leg of a r²SCAN trajectory in VASP, 10 runs (120 atoms): 2,025 to 4,941 s each on 32 vCPUs (AMD EPYC, Intel Xeon).", "PBEsol relaxation in VASP (120 atoms): 421 s on 32 vCPUs (Intel Xeon).", "a leg of a PBEsol trajectory in VASP, 4 runs (120 atoms): 1,076 to 4,577 s each on 32 vCPUs (AMD EPYC, Intel Xeon).", "single point in VASP (PBEsol), 2 runs (118 atoms): 155 to 276 s each on 32 vCPUs (Intel Xeon).", "single points of a free atom or molecule in VASP, in several spin states (PBEsol), 2 runs (2 atoms): 18 to 22 s each on 16 vCPUs (AMD EPYC).", "RPBE relaxation in VASP (120 atoms): 366 s on 32 vCPUs (AMD EPYC).", "a leg of a RPBE trajectory in VASP, 4 runs (120 atoms): 1,663 to 4,707 s each on 32 vCPUs (AMD EPYC).", "single point in VASP (RPBE), 3 runs (118 atoms): 186 to 354 s each on 32 vCPUs (AMD EPYC, Intel Xeon).", "single points of a free atom or molecule in VASP, in several spin states (RPBE), 3 runs (2 atoms): 17 to 23 s each on 16 vCPUs (AMD EPYC).", "single points in VASP (r²SCAN, r²SCAN+rVV10, PBEsol, RPBE), 2 runs (118 to 120 atoms): 189 to 511 s each on 32 vCPUs (AMD EPYC, Intel Xeon).", "single points of a free atom or molecule in VASP, in several spin states (r²SCAN, r²SCAN+rVV10, PBEsol, RPBE) (2 atoms): 72 s on 16 vCPUs (AMD EPYC).", "r²SCAN single point in VASP, with Bader's charges by critic2 (120 atoms): 184 s on 32 vCPUs (AMD EPYC).", "single points in VASP (r²SCAN, HSE06), 2 runs (118 to 120 atoms): 1,724 to 2,951 s each on 32 vCPUs (Intel Xeon).", "single points of a free atom or molecule in VASP, in several spin states (r²SCAN, HSE06) (2 atoms): 81 s on 16 vCPUs (AMD EPYC)."]}